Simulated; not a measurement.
{"film": "Ru", "face": "Ru(0001)", "precursor": "Ru(EtCp)2", "co_reactants": ["HCHO"], "abbreviations": {"EtCpH": "1-ethylcyclopentadiene, C7H10", "EtCp": "ethylcyclopentadienyl, C7H9"}, "about": "A calculated cycle of thermal atomic layer deposition (ALD), in growth on one face of the film itself, so it says nothing of nucleation on another material. Its values are calculated, and use a measurement only where they say so. The precursor and the process may never have been tried, and volatility wasn't calculated. * marks an adsorbed species, (g) a gas and (s) a solid. Formulas show which atoms are joined, and no multiple bonds.", "caveat": "In rev-vdW-DF2's tests of this slab with Cl, CO and an adatom, a finer k-mesh than the energies' moved an energy of adsorption by up to 0.01 eV (0.5%), a wider cell (where the site was the same) by 0.01 eV (0.6%), and more held layers by 0.07 eV (3.3%), where the percentages are of those energies' mean size.", "series": ["Thermal ALD on Ru(0001) with HCHO, in which the metal's precursor changes", "Thermal ALD on Ru(0001) from Ru(EtCp)2, in which the co-reactant changes", "Thermal ALD from Ru(EtCp)2 and HCHO, in which the film or its face changes"], "conditions": "Ru(EtCp)2 at 10 Pa for 2 s, then HCHO at 100 Pa for 10 s, each followed by 5 s in vacuum.", "method": {"slab": "The slab was cut from the crystal at rev-vdW-DF2's lattice (a = 2.711, c = 4.276 Å), and is 6.4 Å thick, with its lowest 50% of atoms held.", "dft": "Plane-wave PAW DFT in our DFT code. Each adsorbed fragment and each step was calculated alone on a slab about 11 to 14 Å wide. Learned potentials proposed poses and paths, and rev-vdW-DF2 gave the structures and the adsorbates' harmonic vibrations. r²SCAN+rVV10, optB88-vdW and RPBE are single points on those. optB88-vdW is close kin to rev-vdW-DF2, so their agreement shows little. RPBE has no dispersion, and can leave a molecule unbound on those structures, which acts as a false barrier to its landing, so its kinetics means little for bulky precursors.", "network": "The steps were listed by rule: the loss of each ligand, the scissions of small fragments, chosen transfers of H and of ligands, and the ways to volatile products. A step outside that list may be faster. A metal complex or silane that any of our cycles doses is taken only in the pose in which it lands, even where a step makes it on the face. Some have a form that is lower by 0.2 to about 2 eV, so such a step can be far too slow. A larger ligand breaks down only by the one or two routes that a rough search with the learned potential PET-MAD found easiest, and takes H in one order. That choice matters: for one Ru precursor, adding other cycles' carbon fragments cut the growth 7 to 600 times, and the precursor's own deposition thousands of times.", "rates": "Harmonic transition-state theory, on the adsorbates' own modes less a saddle's lowest, with those under 50 cm⁻¹ raised to that, and ideal gases with their full entropy. There's no tunnelling, and equivalent paths count once. Diffusion and a molecule's landing in its adsorbed state are assumed to have no barrier. An atom joins or leaves a solid, with no barrier, as a bare adatom. On a flat face a lone one usually lies well above the solid, so the last ligand may leave more easily at a real step or island. A metal atom can also do so with one of the face's O, as at a kink, and in a further run with one halogen. Either can give etching, which may or may not be real. Where DFT's layers of a compound film's own elements, or of Al or Zn, gather into islands, atoms also pass straight between those and the solids, which can speed etching as well as growth, though a step's values are a lone adatom's. Other atoms first have to leave theirs.", "simulation": "Our own mean-field rate equations, with 15 sites a nm² and nothing fitted to measurements, ran from the clean face for up to 100 cycles. Residues can go on building up for thousands, so even a growth that isn't marked as still changing may later fall, or stop. By-products never return, one with a metal, Si or B but no C or H leaves no faster than its vapour pressure in that functional allows (where it isn't also a reactant, and the calculated solids and 100 Pa of O2 can make it up; RPBE's is often many powers of ten above the others', and can give false etching), and the face keeps its structure. In a cycle, residues stay on top and block the face, and a solid that their chemical potentials favour is only noted. The precursor was also run by itself, on the steps that all its cycles on this face share, and once more with its metal's carbides, nitrides, oxides and phosphides free to grow and one atomic layer of the film within reach. Any carbon of its own can also become graphite, with no barrier, in a third such run, and in no other. In those three its own O, and its N except on a nitride, are crowded as its other fragments are. No other solid has a surface of its own, so the model can miss the growth of an oxide that ends a real window. The cycles ended sooner only where they repeated exactly, or were very slow to integrate. Any others are marked as still changing if their deposit varied by over 5% plus 0.005 atoms a nm² in the last 30, unless they swing. A swing's mean can depend on the time steps. Bare foreign adatoms that are under 1e-20 a site name no solid, unless the face also holds islands of them, or bare carbon chains.", "crowding": "A fragment's binding weakens as in DFT's layers of it, or of one with the same two or more atoms other than H, and steeply beyond the densest, which a small cell can make too sharp for a large ligand. Any other, and NH3, is raised by the layer's spreading pressure times its van der Waals footprint, and if it's volatile by at most its binding. Any attraction in DFT's layers is left out, unless single atoms gather into islands. A gas with a calculated vapour pressure counts as volatile above 1e-4 Pa, a sharp switch that can itself start or stop the growth. Only this cycle's own layers lend their curves, so another cycle on this face may crowd the same fragment differently. A molecule that may lie on top of the layer takes almost no room, so one that evaporates slowly can pile up past a layer. A metal complex's saddle is raised as its reactants are, and any other by the mean of its two sides. There are no hydrogen bonds between unlike species, so NH3 and H2O are hindered too much. In 5678 of our rev-vdW-DF2 calculations of a fragment or a saddle in a layer of another, made after this rule was chosen, the mean rise was 0.52 eV, and 0.80 eV by this rule, whose mean error was 0.50 eV (77% of the rises' mean size). 40% of those layers were of O, CO, Cl or F, and 75% on pure metals. A full layer can jam, since a step's products need their whole size in it, which can give a false lack of growth. Growth can be very sensitive to those sizes: making one residue 7% smaller cut one cycle's a hundredfold, and giving fragments that differ only in H their own sizes, in place of one, moved some onsets by over 200 K, in several functionals alike. The model also assumes that H crowds only H, that bare metal atoms crowd only each other, that a co-reactant's own O, N, halogen, Si, B, Al or Zn species crowd only each other (but for O beside a halide or oxide precursor), and that all the rest crowd each other. In DFT's layers those groups do crowd each other. The assumption stands in for a real layer's defects and for reactions on top of it, so the groups' amounts can add up to more than a real face holds. One further run has a single group. Where a layer was calculated in two cells, and its lone fragment binds more strongly in the wider one than in the narrower, that gain is left out, as is any smaller repulsion."}, "checks_against_measurements": ["This model missed our pass mark against published processes (70% of each outcome right, and temperatures within 50 K, better than guessing their median and 75% in order). So did an earlier version, whose cases guided its changes. It ran at its own doses, on flat faces, and is fitted to no case, but wasn't built blind to any. Growth counted, self-limited or not, at any temperature that the paper tried, unless one foreign solid stayed favoured. The figures are rev-vdW-DF2's. Its new cases are too few for a pass. Of 6 processes that grew the metal, it grew it in 3, but all of those are just old cases with one more dose. In 6 that grew an oxide or a nitride, it grew no metal, but nothing else either. For 7 precursors, its temperatures of decomposition were a mean 219 K from the published ones (42% of the absolute temperature; +162 K with its sign), or 120 K (23%; +40 K) if their carbon can become graphite, against 85 K for guessing their median. Many of the published ones are only upper bounds, and one is disputed. On the old cases, which are no test of the changes, it grew the metal in 19 of the 24 that did (RPBE in 4, and rev-vdW-DF2 in 2 if every adsorbate crowds every other), and wrongly in 3 of the 11 that didn't. It was off by 78 K (16%; +58 K) in 18 lowest reported temperatures of growth, against 47 K for guessing, and by 267 K (50%; +255 K) in 8 of decomposition, or 126 K (24%; +37 K) with graphite, against 86 K. Temperatures outside 50 to 650 °C count as those ends, and without graphite 9 of the 15 precursors didn't decompose below 650 °C. Most of the processes that grew the metal burn the ligands of Ru, Rh or Ir, and none confirms the model's growth from a chloride, or of a silicide or an aluminide.", "Against the tabulated enthalpies of 26 whole reactions of 12 precursors (halides, carbonyls and RuO₄), for each molecule of precursor, the mean absolute error was 1.57 eV (47% of the mean size) in rev-vdW-DF2, 1.59 (47%) in r²SCAN+rVV10, 1.94 (57%) in optB88-vdW and 1.76 (52%) in RPBE. Every one was too far uphill in every method, so the methods' spread doesn't show this error. VASP repeated three of them in all but RPBE, and was a further 0.05 to 0.36 eV uphill (2% to 13% of the error). In rev-vdW-DF2, 93 differences between them of over 0.3 eV (5.1 on average) were 15% off, and 95% had the right sign. So rev-vdW-DF2 missed our pass mark (0.5 eV and 15%). For 3 that burn two precursors' ligands, the mean absolute error was 5.53 eV (8.9% of the mean size) in rev-vdW-DF2, 4.46 (7.1%) in r²SCAN+rVV10, 5.67 (9.1%) in optB88-vdW and 4.88 (7.8%) in RPBE. So rev-vdW-DF2 missed our pass mark (the same).", "Against 15 barriers of small molecules on Ru, Rh, Ir and NiAl, derived from measurements (three are those of functionals that match molecular beams, one of them RPBE), the mean absolute error was 0.41 eV (46% of the mean size) in rev-vdW-DF2, 0.50 (55%) in r²SCAN+rVV10, 0.35 (39%) in optB88-vdW and 0.16 (18%) in RPBE. On average rev-vdW-DF2 put the 7 from the gas 0.56 eV (77%) too low, the 5 splittings on the surface 0.29 eV (31%) too low and the 3 recombinations 0.28 eV (22%) too high. In rev-vdW-DF2, 29 differences between them of over 0.2 eV (0.87 on average) were 58% off, and 86% had the right sign. So rev-vdW-DF2 missed our pass mark (0.2 eV and 25%, with differences under 50% off and 85% right in sign). RPBE met it. Trends between faces are barely tested. No measured case had a halogen, a precursor or a large ligand, or was on Mo or a silicide.", "Against 9 binding energies of H, O and small molecules on Ru, Rh and Ir, derived from measurements, the mean absolute error was 0.33 eV (29% of the mean size) in rev-vdW-DF2, 0.49 (43%) in r²SCAN+rVV10, 0.33 (29%) in optB88-vdW and 0.29 (25%) in RPBE. In rev-vdW-DF2, all of them were too strong. RPBE's error is mostly that of NH₃ and two alkanes, which it binds too weakly or not at all. In rev-vdW-DF2, 7 differences between them of over 0.2 eV (0.61 on average) were 25% off, and 100% had the right sign. So rev-vdW-DF2 missed our pass mark (0.2 eV and 25%, with differences under 50% off and 85% right in sign). Trends between faces are barely tested. No measured case had a halogen, a precursor or a large ligand, or was on Mo or a compound."], "this_network": {"fragments": 68, "steps": {"with a saddle": 91, "with no saddle on their lowest proposed path": 2, "with an estimated top": 1}, "layers": 11}, "how_steps_are_given": "Each functional's list is the reaction energy and the barrier (electronic, in eV), and log10 of the rate constant per second at 200, 300 and 400 °C. All are for the bare face, and count from reactants that lie apart, so crowding changes them. A rate is the constant times each reactant's coverage, and a landing's is for one site at its dose's pressure. The bonds and the prefactor are rev-vdW-DF2's, and the prefactor goes with the electronic barrier at 300 °C. The lists of fastest steps rank only scissions, chosen transfers and desorption, and not additions or most other reverse steps, which may be faster.", "cycle": {"simulation": "rev-vdW-DF2's at 525 °C", "outcome": "self-limited growth, with solid C favoured", "its last cycle's balance for each Ru atom, to two figures, without traces but with side reactions, which an endless supply of gas can make huge": "Ru(EtCp)2(g) + 270000 HCHO(g) → Ru(s) + 4.5 CO2(g) + 9.3 C2H2(g) + 270000 CO(g) + 270000 H2(g) + 0.18 H2O(g)", "route": "One closed route along that cycle's net flows, for one unit of Ru. Others run beside it, so its net reaction needn't be the balance.", "net": {"reaction": "Ru(EtCp)2(g) + 4 HCHO(g) → Ru(s) + 7 C2H2(g) + 4 CO(g) + 6 H2(g)", "electronic energy, and free energy at 200, 300 and 400 °C with each gas at 1 bar, in eV": {"rev-vdW-DF2": [19.06, 8.75, 6.97, 5.17], "r²SCAN+rVV10": [20.36, 10.05, 8.27, 6.47], "optB88-vdW": [18.37, 8.06, 6.28, 4.48], "RPBE": [17.16, 6.85, 5.07, 3.27]}, "agreement": "The functionals agree on the sign at 300 °C, where they differ by up to 3.20 eV, or 48% of its mean size.", "by_other_methods": {"about": "Enthalpy at 298 K, partly from measurement. The gases and the solid's free atoms are in each method, in Gaussians, with rev-vdW-DF2's vibrations. The atoms condense by their elements' measured enthalpies of sublimation (CRC Handbook, 2000), and a compound forms from its elements in rev-vdW-DF2. It has no spin–orbit coupling, whose lowering of a heavy atom would put deposition further downhill. No rate or simulation uses it. Against the tabulated enthalpies of 12 reductions of gaseous halides and oxides by H₂, the mean absolute error was 0.46 eV (20% of the mean size) in ωB97M-V, 0.55 (23%) in ωB97M(2) and 0.35 (15%) in CCSD(T). So ωB97M-V missed our pass mark (0.5 eV and 15%). On the 26 reactions by which the slabs' methods were checked, the mean absolute error was 0.72 eV (21% of the mean size) in ωB97M-V, 0.85 (25%) in ωB97M(2) and 0.32 (9.4%) in CCSD(T). On the 3 that burn ligands, the mean absolute error was 1.68 eV (2.7% of the mean size) in ωB97M-V, 1.68 (2.7%) in ωB97M(2) and 0.32 (2.1%) in CCSD(T) (on the 1 that gave a value). No scored case had Rh or Ir.", "enthalpy_at_25_°C_eV": {"CCSD(T)": 15.59, "ωB97M-V": 15.99, "ωB97M(2)": 16.43}}}, "doses": [{"dose": "Ru(EtCp)2", "sum": "Ru(EtCp)2(g) → Ru(s) + 2 CCHCHC(C)CHC* + 6 H2(g)", "steps": [{"step": "Ru(EtCp)2(g) → Ru(EtCp)2*", "rev-vdW-DF2": [-1.45, 0.0, 3.7, 3.6, 3.6], "r²SCAN+rVV10": [-1.83, 0.0, 3.7, 3.6, 3.6], "optB88-vdW": [-1.45, 0.0, 3.7, 3.6, 3.6], "RPBE": [0.58, 0.58, -7.1, -5.9, -5.1]}, {"step": "Ru(EtCp)2* → Ru(cyclo[C(CHCH3)CHCHCHCH])(EtCp)* + H*", "rev-vdW-DF2": [-2.03, 0.39, 10.0, 10.5, 10.9], "r²SCAN+rVV10": [-2.22, 0.37, 10.3, 10.8, 11.1], "optB88-vdW": [-1.85, 0.52, 8.6, 9.4, 10.0], "RPBE": [-0.9, 0.7, 6.8, 7.9, 8.7], "bonds_at_the_saddle": "C–H 1.45 Å", "log10_prefactor": 14.0}, {"step": "Ru(cyclo[C(CHCH3)CHCHCHCH])(EtCp)* → Ru(EtCp)* + cyclo[C(CHCH3)CHCHCHCH]*", "rev-vdW-DF2": [-0.86, 0.1, 12.1, 12.3, 12.5], "r²SCAN+rVV10": [-0.89, 0.13, 11.8, 12.1, 12.3], "optB88-vdW": [-0.93, 0.07, 12.5, 12.7, 12.8], "RPBE": [-1.11, 0.18, 11.3, 11.6, 11.9], "bonds_at_the_saddle": "Ru–C 2.59 Å", "log10_prefactor": 13.2}, {"step": "Ru(EtCp)* → Ru(cyclo[C(CHCH3)CHCHCHCH])* + H*", "rev-vdW-DF2": [-0.16, 0.72, 6.3, 7.3, 8.1], "r²SCAN+rVV10": [-0.23, 0.71, 6.4, 7.4, 8.2], "optB88-vdW": [0.09, 0.83, 5.1, 6.3, 7.2], "RPBE": [0.87, 1.09, 2.3, 4.0, 5.3], "bonds_at_the_saddle": "C–H 1.62 Å", "log10_prefactor": 13.6}, {"step": "Ru(cyclo[C(CHCH3)CHCHCHCH])* → Ru* + cyclo[C(CHCH3)CHCHCHCH]*", "rev-vdW-DF2": [-0.47, 0.45, 7.8, 8.7, 9.4], "r²SCAN+rVV10": [-0.49, 0.44, 8.0, 8.9, 9.5], "optB88-vdW": [-0.51, 0.43, 8.1, 8.9, 9.6], "RPBE": [-0.56, 0.45, 7.9, 8.8, 9.4], "bonds_at_the_saddle": "Ru–C 2.54 Å", "log10_prefactor": 12.7}, {"step": "cyclo[C(CHCH3)CHCHCHCH]* → cyclo[C(CHCH2)CHCHCHCH]* + H*", "times": "2", "rev-vdW-DF2": [-0.41, 0.56, 8.0, 8.8, 9.4], "r²SCAN+rVV10": [-0.52, 0.54, 8.2, 9.0, 9.6], "optB88-vdW": [-0.26, 0.66, 6.9, 7.9, 8.7], "RPBE": [-0.18, 0.69, 6.5, 7.6, 8.4], "bonds_at_the_saddle": "C–H 1.38 Å", "log10_prefactor": 13.7}, {"step": "cyclo[C(CHCH2)CHCHCHCH]* → cyclo[C(CHCH)CHCHCHCH]* + H*", "times": "2", "rev-vdW-DF2": [-0.18, 0.42, 9.8, 10.3, 10.7], "r²SCAN+rVV10": [-0.22, 0.42, 9.8, 10.4, 10.8], "optB88-vdW": [-0.1, 0.49, 9.0, 9.7, 10.2], "RPBE": [-0.09, 0.5, 8.9, 9.6, 10.1], "bonds_at_the_saddle": "C–H 1.59 Å", "log10_prefactor": 14.0}, {"step": "cyclo[C(CHCH)CHCHCHCH]* → cyclo[C(CHC)CHCHCHCH]* + H*", "times": "2", "rev-vdW-DF2": [-0.24, 0.36, 10.5, 11.0, 11.4], "r²SCAN+rVV10": [-0.29, 0.35, 10.5, 11.0, 11.4], "optB88-vdW": [-0.18, 0.4, 10.0, 10.6, 11.0], "RPBE": [-0.21, 0.38, 10.2, 10.8, 11.2], "bonds_at_the_saddle": "C–H 1.61 Å", "log10_prefactor": 14.1}, {"step": "cyclo[C(CHC)CHCHCHCH]* → CHCHCHC(CH)CHC*", "times": "2", "rev-vdW-DF2": [0.29, 0.95, 3.1, 4.8, 6.0], "r²SCAN+rVV10": [0.22, 1.0, 2.5, 4.3, 5.5], "optB88-vdW": [0.44, 1.01, 2.5, 4.2, 5.5], "RPBE": [0.43, 1.0, 2.5, 4.3, 5.5], "bonds_at_the_saddle": "C–C 1.99 Å", "log10_prefactor": 13.1}, {"step": "CHCHCHC(CH)CHC* → CCHCHC(CH)CHC* + H*", "times": "2", "rev-vdW-DF2": [-0.34, 0.25, 11.5, 11.8, 12.1], "r²SCAN+rVV10": [-0.38, 0.25, 11.5, 11.8, 12.1], "optB88-vdW": [-0.31, 0.27, 11.2, 11.6, 11.9], "RPBE": [-0.33, 0.25, 11.4, 11.8, 12.0], "bonds_at_the_saddle": "C–H 1.60 Å", "log10_prefactor": 14.0}, {"step": "CCHCHC(CH)CHC* → CCHCHC(C)CHC* + H*", "times": "2", "rev-vdW-DF2": [-0.23, 0.34, 10.6, 11.2, 11.6], "r²SCAN+rVV10": [-0.27, 0.39, 10.1, 10.7, 11.2], "optB88-vdW": [-0.18, 0.29, 11.2, 11.6, 12.0], "RPBE": [-0.19, 0.18, 12.4, 12.6, 12.8], "bonds_at_the_saddle": "C–H 1.61 Å", "log10_prefactor": 14.2}, {"step": "2 H* → H2*, with no saddle by assumption", "times": "6", "note": "Many starts of H2* fell apart as they relaxed on the learned potential PET-MAD, so the simulation lets it split and rejoin with no saddle, beside any path that has one. DFT didn't test that.", "reaction_energy_eV": {"rev-vdW-DF2": 0.71, "r²SCAN+rVV10": 0.77, "optB88-vdW": 0.67, "RPBE": 0.66}}, {"step": "H2* → H2(g)", "times": "6", "rev-vdW-DF2": [0.52, 0.52, 9.1, 9.9, 10.5], "r²SCAN+rVV10": [0.69, 0.69, 7.3, 8.5, 9.3], "optB88-vdW": [0.44, 0.44, 9.9, 10.6, 11.1], "RPBE": [0.28, 0.28, 11.6, 12.0, 12.3], "log10_prefactor": 14.5}, {"step": "Ru* → Ru(s)", "reaction_energy_eV": {"rev-vdW-DF2": -1.34, "r²SCAN+rVV10": -1.37, "optB88-vdW": -1.26, "RPBE": -1.24}}]}, {"dose": "HCHO", "sum": "2 CCHCHC(C)CHC* + 4 HCHO(g) → 7 C2H2(g) + 4 CO(g)", "steps": [{"step": "CCHCHC(C)CHC* → CCHCHCCHC* + C*", "times": "2", "rev-vdW-DF2": [-0.17, 0.99, 3.0, 4.8, 6.1], "r²SCAN+rVV10": [-0.28, 1.05, 2.4, 4.3, 5.7], "optB88-vdW": [-0.17, 0.9, 4.0, 5.6, 6.8], "RPBE": [-0.19, 0.83, 4.7, 6.3, 7.3], "bonds_at_the_saddle": "C–C 2.16 Å", "log10_prefactor": 13.5}, {"step": "CCHCHCCHC* → CCHCHC* + CHC*", "times": "2", "rev-vdW-DF2": [-0.03, 1.11, 2.3, 4.3, 5.7], "r²SCAN+rVV10": [-0.11, 1.12, 2.2, 4.2, 5.6], "optB88-vdW": [0.01, 1.16, 1.7, 3.8, 5.3], "RPBE": [-0.05, 1.13, 2.1, 4.1, 5.6], "bonds_at_the_saddle": "C–C 1.89 Å", "log10_prefactor": 14.0}, {"step": "CCHCHC* → CHCHC* + C*", "times": "2", "rev-vdW-DF2": [0.28, 1.3, -0.4, 1.9, 3.6], "r²SCAN+rVV10": [0.14, 1.3, -0.4, 2.0, 3.6], "optB88-vdW": [0.3, 1.33, -0.7, 1.7, 3.4], "RPBE": [0.34, 1.35, -1.0, 1.5, 3.2], "bonds_at_the_saddle": "C–C 2.00 Å", "log10_prefactor": 13.4}, {"step": "CHCHC* → CCHC* + H*", "times": "2", "rev-vdW-DF2": [0.09, 0.65, 7.6, 8.6, 9.3], "r²SCAN+rVV10": [0.06, 0.66, 7.5, 8.5, 9.2], "optB88-vdW": [0.17, 0.73, 6.7, 7.9, 8.7], "RPBE": [0.14, 0.7, 7.0, 8.1, 8.9], "bonds_at_the_saddle": "C–H 1.67 Å", "log10_prefactor": 14.3}, {"step": "HCHO(g) → HCHO*", "times": "4", "rev-vdW-DF2": [-1.39, 0.0, 5.2, 5.1, 5.1], "r²SCAN+rVV10": [-1.61, 0.0, 5.2, 5.1, 5.1], "optB88-vdW": [-1.36, 0.0, 5.2, 5.1, 5.1], "RPBE": [-0.59, 0.0, 5.2, 5.1, 5.0]}, {"step": "CCHC* → CHC* + C*", "times": "2", "rev-vdW-DF2": [-0.33, 0.91, 4.3, 5.9, 7.1], "r²SCAN+rVV10": [-0.47, 0.86, 4.7, 6.3, 7.4], "optB88-vdW": [-0.3, 0.95, 3.9, 5.6, 6.8], "RPBE": [-0.27, 0.96, 3.7, 5.5, 6.7], "bonds_at_the_saddle": "C–C 1.90 Å", "log10_prefactor": 13.9}, {"step": "HCHO* → HCO* + H*", "times": "4", "rev-vdW-DF2": [-0.42, 0.13, 13.0, 13.1, 13.1], "r²SCAN+rVV10": [-0.5, 0.1, 13.0, 13.1, 13.1], "optB88-vdW": [-0.33, 0.21, 12.5, 12.7, 12.8], "RPBE": [-0.37, 0.14, 13.0, 13.1, 13.1], "bonds_at_the_saddle": "C–H 1.52 Å", "log10_prefactor": 14.2}, {"step": "HCO* → CH* + O*", "times": "4", "rev-vdW-DF2": [-1.34, 0.81, 4.7, 6.1, 7.2], "r²SCAN+rVV10": [-1.51, 0.89, 3.9, 5.5, 6.6], "optB88-vdW": [-1.33, 0.83, 4.5, 6.0, 7.1], "RPBE": [-1.19, 0.87, 4.0, 5.6, 6.7], "bonds_at_the_saddle": "C–O 1.78 Å", "log10_prefactor": 13.3}, {"step": "2 CH* → C2H2*", "rev-vdW-DF2": [0.42, 1.22, -0.2, 2.1, 3.7], "r²SCAN+rVV10": [0.53, 1.34, -1.6, 1.0, 2.7], "optB88-vdW": [0.45, 1.23, -0.4, 2.0, 3.6], "RPBE": [0.38, 1.17, 0.3, 2.5, 4.1], "bonds_at_the_saddle": "C–C 2.09 Å", "log10_prefactor": 12.8}, {"step": "CH* + C* → CHC*", "times": "2", "rev-vdW-DF2": [0.3, 1.35, -1.4, 1.1, 2.9], "r²SCAN+rVV10": [0.41, 1.48, -2.8, 0.0, 1.9], "optB88-vdW": [0.32, 1.36, -1.5, 1.1, 2.8], "RPBE": [0.26, 1.31, -0.9, 1.5, 3.2], "bonds_at_the_saddle": "C–C 2.12 Å", "log10_prefactor": 13.0}, {"step": "CHC* + H* → C2H2*", "times": "6", "rev-vdW-DF2": [0.07, 0.75, 5.4, 6.8, 7.8], "r²SCAN+rVV10": [0.15, 0.8, 4.9, 6.4, 7.5], "optB88-vdW": [0.02, 0.75, 5.4, 6.9, 7.8], "RPBE": [0.01, 0.74, 5.5, 6.9, 7.9], "bonds_at_the_saddle": "C–H 1.59 Å", "log10_prefactor": 13.4}, {"step": "C2H2* → C2H2(g)", "times": "7", "rev-vdW-DF2": [3.22, 3.22, -17.1, -11.2, -7.1], "r²SCAN+rVV10": [3.5, 3.5, -20.1, -13.7, -9.2], "optB88-vdW": [3.0, 3.0, -14.8, -9.3, -5.5], "RPBE": [2.42, 2.42, -8.7, -4.2, -1.1], "log10_prefactor": 17.1}, {"step": "C* + O* → CO*", "times": "4", "rev-vdW-DF2": [0.25, 2.28, -10.4, -6.1, -3.2], "r²SCAN+rVV10": [0.44, 2.51, -12.7, -8.1, -4.8], "optB88-vdW": [0.18, 2.3, -10.6, -6.3, -3.3], "RPBE": [-0.21, 2.21, -9.6, -5.5, -2.6], "bonds_at_the_saddle": "C–O 1.77 Å", "log10_prefactor": 13.9}, {"step": "CO* → CO(g)", "times": "4", "rev-vdW-DF2": [2.03, 2.03, -5.3, -1.7, 0.8], "r²SCAN+rVV10": [2.22, 2.22, -7.3, -3.4, -0.6], "optB88-vdW": [1.99, 1.99, -4.8, -1.3, 1.1], "RPBE": [1.65, 1.65, -1.2, 1.7, 3.7], "log10_prefactor": 16.2}]}]}, "competing_reactions": {"fastest_steps_of_each_reactant_and_ligand": {"Ru(EtCp)2*": [{"step": "Ru(EtCp)2* → Ru(cyclo[C(CHCH3)CHCHCHCH])(EtCp)* + H*", "values": "as above"}, {"step": "Ru(EtCp)2* → Ru(EtCp)2(g)", "rev-vdW-DF2": [1.45, 1.45, 2.1, 4.8, 6.7], "r²SCAN+rVV10": [1.83, 1.83, -1.9, 1.5, 3.8], "optB88-vdW": [1.45, 1.45, 2.1, 4.8, 6.6], "RPBE": [-0.58, 0.0, 13.0, 13.1, 13.1], "log10_prefactor": 17.6}, {"step": "Ru(EtCp)2* → Ru(EtCp)* + (EtCp)*", "rev-vdW-DF2": [-2.26, 1.25, 0.6, 2.7, 4.2], "r²SCAN+rVV10": [-2.43, 1.25, 0.6, 2.8, 4.3], "optB88-vdW": [-2.22, 1.31, 0.0, 2.2, 3.8], "RPBE": [-1.53, 1.61, -3.2, -0.4, 1.6], "bonds_at_the_saddle": "Ru–C 2.23 Å", "log10_prefactor": 13.7}], "HCHO*": [{"step": "HCHO* → HCO* + H*", "values": "as above"}, {"step": "HCHO* → CH2* + O*", "rev-vdW-DF2": [-1.17, 0.83, 5.0, 6.5, 7.6], "r²SCAN+rVV10": [-1.35, 0.89, 4.5, 6.0, 7.2], "optB88-vdW": [-1.08, 0.82, 5.2, 6.7, 7.7], "RPBE": [-1.02, 0.85, 4.9, 6.4, 7.5], "bonds_at_the_saddle": "C–O 2.03 Å", "log10_prefactor": 13.8}, {"step": "HCHO* → HCHO(g)", "rev-vdW-DF2": [1.39, 1.39, 3.1, 5.5, 7.2], "r²SCAN+rVV10": [1.61, 1.61, 0.8, 3.6, 5.6], "optB88-vdW": [1.36, 1.36, 3.5, 5.8, 7.4], "RPBE": [0.59, 0.59, 11.7, 12.6, 13.1], "log10_prefactor": 17.8}], "(EtCp)*": [{"step": "(EtCp)* → cyclo[C(CHCH3)CHCHCHCH]* + H*", "rev-vdW-DF2": [-0.63, 0.17, 12.1, 12.3, 12.4], "r²SCAN+rVV10": [-0.68, 0.17, 12.1, 12.2, 12.4], "optB88-vdW": [-0.57, 0.24, 11.4, 11.7, 11.9], "RPBE": [-0.48, 0.24, 11.3, 11.6, 11.8], "bonds_at_the_saddle": "C–H 1.46 Å", "log10_prefactor": 13.7}]}, "the_precursor_alone": {"about": "One dose and purge of the precursor on the clean face at 400 °C, in rev-vdW-DF2's simulation.", "gases_given_off_less_taken_up_per_nm2": {"H2(g)": 7.3, "Ru(EtCp)2(g)": -1.3}, "left_on_each_nm2": {"CCHCHC*": 2.7, "CCHCHC(C)CHC*": 0.63, "CCHC*": 0.59, "CCHCHCCHC*": 0.1}, "one_of_its_routes": "Ru(EtCp)2(g) → Ru(s) + 2 CCHCHC(C)CHC* + 6 H2(g)", "steps": [{"step": "Ru(EtCp)2(g) → Ru(EtCp)2*", "values": "as above"}, {"step": "Ru(EtCp)2* → Ru(cyclo[C(CHCH3)CHCHCHCH])(EtCp)* + H*", "values": "as above"}, {"step": "Ru(cyclo[C(CHCH3)CHCHCHCH])(EtCp)* → Ru(EtCp)* + cyclo[C(CHCH3)CHCHCHCH]*", "values": "as above"}, {"step": "Ru(EtCp)* → Ru(cyclo[C(CHCH3)CHCHCHCH])* + H*", "values": "as above"}, {"step": "Ru(cyclo[C(CHCH3)CHCHCHCH])* → Ru* + cyclo[C(CHCH3)CHCHCHCH]*", "values": "as above"}, {"step": "cyclo[C(CHCH3)CHCHCHCH]* → cyclo[C(CHCH2)CHCHCHCH]* + H*", "times": "2", "values": "as above"}, {"step": "cyclo[C(CHCH2)CHCHCHCH]* → cyclo[C(CHCH)CHCHCHCH]* + H*", "times": "2", "values": "as above"}, {"step": "cyclo[C(CHCH)CHCHCHCH]* → cyclo[C(CHC)CHCHCHCH]* + H*", "times": "2", "values": "as above"}, {"step": "cyclo[C(CHC)CHCHCHCH]* → CHCHCHC(CH)CHC*", "times": "2", "values": "as above"}, {"step": "CHCHCHC(CH)CHC* → CCHCHC(CH)CHC* + H*", "times": "2", "values": "as above"}, {"step": "CCHCHC(CH)CHC* → CCHCHC(C)CHC* + H*", "times": "2", "values": "as above"}, {"step": "2 H* → H2*, with no saddle by assumption", "times": "6", "values": "as above"}, {"step": "H2* → H2(g)", "times": "6", "values": "as above"}, {"step": "Ru* → Ru(s)", "values": "as above"}]}, "by_thermodynamics": {"about": "Each reactant's most favourable overall reaction by itself or with the film, whatever its rate, among the calculated solids and this network's gases, by rev-vdW-DF2's free energy at 300 °C.", "Ru(EtCp)2": {"reaction": "Ru(EtCp)2(g) → Ru(s) + 19/2 C(s) + 9/2 CH4(g)", "electronic energy, and free energy at 200, 300 and 400 °C with each gas at 1 bar, in eV": {"rev-vdW-DF2": [-4.77, -7.06, -7.48, -7.89], "r²SCAN+rVV10": [-4.83, -7.13, -7.55, -7.95], "optB88-vdW": [-4.96, -7.26, -7.68, -8.08], "RPBE": [-3.83, -6.12, -6.54, -6.95]}, "agreement": "The functionals agree on the sign at 300 °C, where they differ by up to 1.14 eV, or 16% of its mean size."}, "HCHO": {"reaction": "HCHO(g) → 1/2 CO2(g) + 1/2 CH4(g)", "electronic energy, and free energy at 200, 300 and 400 °C with each gas at 1 bar, in eV": {"rev-vdW-DF2": [-1.35, -1.21, -1.19, -1.17], "r²SCAN+rVV10": [-1.45, -1.31, -1.29, -1.28], "optB88-vdW": [-1.33, -1.19, -1.17, -1.15], "RPBE": [-1.36, -1.22, -1.21, -1.19]}, "agreement": "The functionals agree on the sign at 300 °C, where they differ by up to 0.12 eV, or 10% of its mean size."}}, "decomposition_in_the_gas": {"method": "Single points in Gaussian bases in our DFT code, on PBE0-D3(BJ) structures, for the single steps that a search with the learned potential OrbMol-v2 found likeliest. Saddles have transition-state theory's rates, and bonds that break without one a ceiling, from rejoining at every collision. The rates are for 10 Pa of the vapour in 100 Pa of N2, and are forward ones alone, so less is lost where the products rejoin. Surfaces, chains and routes of several steps aren't counted, and can be far faster. Against 5 measured rates of silanes' and aluminium alkyls' eliminations at high pressure, the rates were off by a mean factor of 18.1 in ωB97M-V, 19.8 in PBE0-D3(BJ) and 86.0 in r²SCAN-D4. As free-energy barriers, in ωB97M-V, 8 differences between them of over 0.2 eV (0.68 on average) were 29% off, and 100% had the right sign. So ωB97M-V missed our pass mark (tenfold, with differences under 50% off and 85% right in sign). No transition metal's rate was checked, nor the slowing at low pressure. These rates aren't in the simulation.", "Ru(EtCp)2": {"fastest_at_400_°C": "Ru(EtCp)2 → Ru(cyclo[C(CH2)CHCHCHCH])(EtCp) + CH3", "log10 of a ceiling on the calculated channels' forward rate per second at 200, 300 and 400 °C": {"ωB97M-V": [-18.3, -11.7, -7.0], "PBE0-D3(BJ)": [-16.8, -10.4, -5.9], "r²SCAN-D4": [-13.3, -7.5, -3.5], "ωB97M(2)": [-18.6, -11.9, -7.2], "CCSD(T)": [-17.8, -11.2, -6.6]}}, "HCHO": {"fastest_at_400_°C": "HCHO → CO + H2", "log10 of the calculated channels' forward rate per second at 200, 300 and 400 °C": {"ωB97M-V": [-27.2, -20.6, -16.0], "PBE0-D3(BJ)": [-26.6, -20.1, -15.5], "r²SCAN-D4": [-25.1, -18.9, -14.5], "ωB97M(2)": [-28.1, -21.3, -16.5], "CCSD(T)": [-27.1, -20.5, -15.9]}}}}, "simulated_growth": {"about": "Simulated every 25 °C. Growth is the metal's atoms a nm² in the last cycle, and counts from 0.15. It's unlimited, as in chemical vapour deposition, if it's over 30 or if a dose of the precursor by itself still deposits over a quarter as much after 200 to 1,900 s of it, on the shared steps, which lack any traps or routes that this cycle's add. That deposit may then still be changing, by tenfold or more. What one reactant deposits otherwise is named at about that share, and etching is a net loss of the metal. Such rates assume an endless supply of gas. Self-limited growth needn't be saturated, since the cycle may clear the residues that stop a reactant by itself. A window is where growth is self-limited, the metal's share of the deposit is within 9 at.% of the film's, the precursor doesn't go on depositing with its residues, and no foreign solid is named. One is named only if it's favoured at the end of every dose (in unlimited growth, of the precursor's), among the elements and the incomplete set of compounds, nearly all binary, that were calculated. The face also has to hold over one atom a nm² of each of its foreign elements, even if only in whole ligands, so a solid may be favoured within a window too. Of several, the one that gains most for each of its atoms is named, though another may be more stable. Wherever growth passed those tests as self-limited, up to five cycles were also run with the precursor's dose 100 times as long, and likewise with that of any co-reactant with Al or Zn. The precursor's part of a deposit is its metal, and that co-reactant's is all the rest. Unless that part was then under 4.5 atoms a nm², or under 7.5 times the usual growth, whole runs followed with the dose 10 and 100 times as long, and one that swings gives its mean. A rise from one length to the next is steep if each usual dose's length adds over 0.15 atoms a nm², and over a quarter of the usual growth. Growth doesn't count as self-limited where that part passes 45 atoms a nm² (80 for the precursor on a metal, with a co-reactant of Si or B, or with one of Al or Zn where the precursor alone deposits under 0.15) with or after a steep rise, even if it then levels off. Where the hundredfold dose gave under 45, but over 13.5 and over 22.5 times the usual growth, a dose 1,000 times as long was run too, which counts only if its own rise is steep. All those runs start from the clean face, which a longer dose can poison sooner, so a rise can be missed. The amounts are given up to 400 °C, and not for the further runs. All four functionals put every checked deposition from a halide, a carbonyl or RuO4 too far uphill, by about half of its enthalpy's mean size, so a lack of growth, or etching, may be false even where they agree.", "doubt": "The precursor's carbon has no sink in the model's main runs, so any that stays shuts the face, and limits the growth by assumption. A lack of deposition by the precursor alone, or a window's upper end, is therefore no sign that it's stable. In the other limit, if its carbon can also become graphite with no barrier, which may be too easy, the precursor alone first goes on depositing at 250 °C in rev-vdW-DF2. Only bare C atoms and chains become graphite, so any other fragments can jam the face, and delay that by over 100 K.", "rev-vdW-DF2": {"outcomes": {"50 to 500 °C": "no growth of Ru, with solid C favoured", "525 to 600 °C": "self-limited growth, with solid C favoured", "625 to 650 °C": "no growth of Ru, with solid C favoured"}, "°C": [100, 150, 200, 250, 300, 350, 400], "Ru in a cycle": [0, 0, 0, 0, 0, 0, 0], "Ru from the precursor alone, with no sink for its carbon": [0, 0, 0, 0, 0, 0, 0], "Ru from the precursor alone, if its residues can form solids, and its carbon graphite, with no barrier": [0, 0, 0, 1.8, 3.1, 43, 700], "C left in broken ligands by its first dose": [18, 18, 18, 18, 18, 18, 18], "at_400_°C_where_the_cycles_give_no_growth": {"left_on_each_nm2": {"O*": 4.0, "CCHCHC(C)CHC*": 2.4, "CCHCHC*": 1.0}}}, "r²SCAN+rVV10": {"outcomes": {"50 °C": "no growth of Ru", "75 to 525 °C": "no growth of Ru, with solid C favoured", "550 to 650 °C": "self-limited growth, with solid C favoured"}, "°C": [100, 150, 200, 250, 300, 350, 400], "Ru in a cycle": [0, 0, 0, 0, 0, 0, 0], "Ru from the precursor alone, with no sink for its carbon": [0, 0, 0, 0, 0, 0, 0], "Ru from the precursor alone, if its residues can form solids, and its carbon graphite, with no barrier": [0, 0, 0, 1.6, 1.9, 4.8, 87], "C left in broken ligands by its first dose": [20, 19, 19, 19, 18, 18, 18], "at_400_°C_where_the_cycles_give_no_growth": {"left_on_each_nm2": {"O*": 4.0, "CCHCHC(C)CHC*": 2.7, "CCHCHC*": 1.1, "CCHCHCCHC*": 0.091}}}, "optB88-vdW": {"outcomes": {"50 to 650 °C": "no growth of Ru, with solid C favoured"}, "°C": [100, 150, 200, 250, 300, 350, 400], "Ru in a cycle": [0, 0, 0, 0, 0, 0, 0], "Ru from the precursor alone, with no sink for its carbon": [0, 0, 0, 0, 0, 0, 0], "Ru from the precursor alone, if its residues can form solids, and its carbon graphite, with no barrier": [0, 0, 0, 1.9, 3.5, 43, 640], "C left in broken ligands by its first dose": [18, 18, 18, 18, 17, 17, 15], "at_400_°C_where_the_cycles_give_no_growth": {"left_on_each_nm2": {"O*": 4.0, "CCHCHC*": 1.9, "CCHCHC(C)CHC*": 1.5, "CCHC*": 0.23}, "most_limiting_step": "C2H2* → C2H2(g), in the dose and purge of HCHO. Its barrier on the bare face is 3.00 eV. Made ten times faster both ways, it raises the growth a few cycles later from 8.6e-06 to 0.005, the most of 25 tried that pile up no residue. Over the last 20 of 200 more cycles the mean growth is 0.005 with that haste, and 8.6e-06 without."}}, "RPBE": {"outcomes": {"50 °C": "no growth of Ru", "75 to 125 °C": "no growth of Ru, with solid C favoured", "150 to 225 °C": "no growth of Ru", "250 to 650 °C": "no growth of Ru, with solid C favoured"}, "°C": [100, 150, 200, 250, 300, 350, 400], "Ru in a cycle": [0, 0, 0, 0, 0, 0, 0], "Ru from the precursor alone, with no sink for its carbon": [0, 0, 0, 0, 0, 0, 0], "Ru from the precursor alone, if its residues can form solids, and its carbon graphite, with no barrier": [0, 0, 0, 0, 0, 0, 0], "C left in broken ligands by its first dose": [0, 0, 0, 0, 0, 0, 0], "at_400_°C_where_the_cycles_give_no_growth": {"left_on_each_nm2": {"C*": 2.7, "O*": 0.98, "CCHCHC*": 0.63, "CCHC*": 0.62}}}, "rev-vdW-DF2, if every adsorbate crowds every other": {"50 to 650 °C": "no growth of Ru, with solid C favoured"}}, "one_simulated_cycle": {"about": "Cycle 5 of rev-vdW-DF2's simulation at 525 °C, on each nm². Only the largest amounts are given.", "doses": [{"dose": "Ru(EtCp)2", "gases_given_off_less_taken_up": {"H2(g)": 0.81, "Ru(EtCp)2(g)": -0.16, "CO(g)": 0.0086}, "left_after_its_purge": {"CCHC*": 1.8, "CCHCHC*": 1.1, "CCHCHC(C)CHC*": 0.93, "C2*": 0.22, "C*": 0.18}}, {"dose": "HCHO", "gases_given_off_less_taken_up": {"HCHO(g)": -43000, "H2(g)": 43000, "CO(g)": 43000, "C2H2(g)": 1.5, "CO2(g)": 0.71, "H2O(g)": 0.028}, "left_after_its_purge": {"CCHC*": 1.9, "CCHCHC*": 1.2, "C*": 0.67, "CCHCHC(C)CHC*": 0.46, "C2*": 0.31}}]}, "simulated_window_up_to_400_°C": {"rev-vdW-DF2": "none", "r²SCAN+rVV10": "none", "optB88-vdW": "none", "RPBE": "none", "agreement": "No functional has one.", "rev-vdW-DF2, if every adsorbate crowds every other": "none"}}